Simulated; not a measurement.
{"formula": "Y2Cu3AlGe4", "space_group": "P-4m2", "property": "relaxed structure and formation energy", "method": {"name": "r²SCAN", "program": "dft", "known_error": "On alloys and other crystals with few anions or none in our tests, it missed measured formation enthalpies by 0.05 eV per atom and volumes by 1.5% on average. Its competing phases and elements may have used any of our builds. Put on one zero, their energies agreed within 0.13 meV per atom in nine of ten, but about one magnetic run in fifty ended in another state."}, "notes": ["A learned potential took the relaxation's first steps, and DFT finished it. No distortion of lower symmetry was looked for, except any that an order of spins or orbitals brings, so the crystal may be unstable against one.", "The hull is built from a list of measured and predicted phases of these elements, in the same method. Most of those were relaxed by a learned potential and then loosely by DFT, which in a few left the potential's cell as it was.", "In our tests the cohesive energies of 22 transition metals missed by 0.4 eV per atom on average, and a compound carries its elements' errors in proportion.", "The states at the Fermi level are averaged over about 0.1 eV.", "A label such as Cu1 counts that element's sites, in the structure's order.", "The formation energy is relative to hcp Y (ferromagnetic in r²SCAN, unlike the real metal; the moments lower that metal by about 40 meV per Y atom), fcc Cu, fcc Al and diamond Ge.", "Our list of phases has no other structure of this formula, so none was compared."], "values": {"formation_energy_eV_per_atom": -0.494, "energy_above_hull_meV_per_atom": 47, "cohesive_energy_eV_per_atom": 4.4, "band_gap_eV": 0.0, "states_at_fermi_level_per_eV_per_atom": 0.11, "unenhanced_sommerfeld_coefficient_mJ_per_K2_per_mol_of_atoms": 0.27, "density_g_per_cm3": 6.59, "volume_Å3_per_atom": 17.28, "magnetic_order": "none", "dimensions_of_bonding": 3, "is_polar": false, "nearest_neighbours_Å": {"Cu–Ge": 2.33, "Al–Ge": 2.53, "Y–Cu": 3.1}, "neighbours": {"Y": "6 Cu (4 at 3.10 and 2 at 3.38 Å), 8 Ge (4 at 3.12 and 4 at 3.23 Å) and 2 Al at 3.38 Å", "Cu1": "4 Ge at 2.53 Å, 4 Al at 2.88 Å and 4 Y at 3.38 Å", "Cu2": "5 Ge (1 at 2.33 and 4 at 2.45 Å) and 4 Y at 3.10 Å", "Al": "4 Ge at 2.53 Å, 4 Cu at 2.88 Å and 4 Y at 3.38 Å", "Ge1 and Ge2": "4 Cu at 2.45 Å, 4 Ge at 2.88 Å and 4 Y at 3.23 Å [distorted cuboctahedron]", "Ge3": "3 Cu (1 at 2.33 and 2 at 2.53 Å), 2 Al at 2.53 Å and 4 Y at 3.12 Å"}, "shortest_distances_of_other_pairs_Å": {"Cu–Cu": 3.97}, "lowest_mixture_of_other_formulas": [{"formula": "YCu2Ge2", "space_group": "I4/mmm", "share_of_atoms": 0.607, "formation_energy_eV_per_atom": -0.552, "structure_is_from": "the Materials Project"}, {"formula": "YCuAl4Ge2", "space_group": "R-3m", "share_of_atoms": 0.2, "formation_energy_eV_per_atom": -0.418, "structure_is_by_analogy": true}, {"formula": "Y3Cu2Ge4", "space_group": "C2/m", "share_of_atoms": 0.096, "formation_energy_eV_per_atom": -0.77, "structure_is_from": "Alexandria"}, {"formula": "Y2CuGe6", "space_group": "Cmce", "share_of_atoms": 0.096, "formation_energy_eV_per_atom": -0.504, "structure_is_by_analogy": true}], "energy_above_that_mixture_meV_per_atom": 47}, "structure": {"cell": {"a": 4.076, "c": 10.403}, "sites": [["Y", "2g", 0, 0.5, 0.2588], ["Cu", "1a", 0, 0, 0], ["Cu", "2g", 0, 0.5, 0.6312], ["Al", "1b", 0.5, 0.5, 0], ["Ge", "1c", 0.5, 0.5, 0.5], ["Ge", "1d", 0, 0, 0.5], ["Ge", "2g", 0, 0.5, 0.8551]], "relaxed_in": "r²SCAN", "before_relaxation": {"source": "a calculated one from the Alexandria database", "space_group": "P-4m2", "cell": {"a": 4.098, "c": 10.531}, "sites": [["Y", "2g", 0, 0.5, 0.2558], ["Cu", "1a", 0, 0, 0], ["Cu", "2g", 0, 0.5, 0.6322], ["Al", "1b", 0.5, 0.5, 0], ["Ge", "1c", 0.5, 0.5, 0.5], ["Ge", "1d", 0, 0, 0.5], ["Ge", "2g", 0, 0.5, 0.8551]]}}, "notes_on_the_results": {"notes": ["No lower state came from starting with parallel spins.", "It has no gap, as the valence and conduction bands overlap, by at least 0.42 eV."]}, "run_times": {"relaxation_and_ground_state": ["The learned potential PET-MAD, first guess at the structure, which DFT may not use (10 atoms): 11 s on 4 vCPUs (AMD EPYC).", "r²SCAN single point, 5 runs (10 atoms): from 11 s (196 k-points, light settings) to 21 s (196 k-points, spin-polarised, light settings) on 4 vCPUs (AMD EPYC), summing to 86 s.", "r²SCAN relaxation, 2 runs (10 atoms): 13 s (256 k-points, 6 steps) and 18 s (486 k-points, 5 steps) on 16 vCPUs (AMD EPYC).", "r²SCAN single point with band energies, 2 runs (10 atoms, 256 k-points): 11 s (bands at 126 k-points) and 19 s (bands at 415 k-points) on 16 vCPUs (AMD EPYC).", "r²SCAN single point with band energies, 2 runs (10 atoms, 256 k-points): 25 s (bands at 65 k-points) and 27 s (bands at 56 k-points) on 4 vCPUs (AMD EPYC).", "Together these used 26 vCPU-minutes."]}}